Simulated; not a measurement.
{"formula": "Ti2RhGa2", "space_group": "P4/mbm", "property": "relaxed structure and formation energy", "method": {"name": "r²SCAN", "program": "dft", "known_error": "On alloys and other crystals with few anions or none in our tests, it missed measured formation enthalpies by 0.05 eV per atom and volumes by 1.5% on average. Its competing phases and elements may have used any of our builds. Put on one zero, their energies agreed within 0.13 meV per atom in nine of ten, but about one magnetic run in fifty ended in another state."}, "notes": ["A learned potential took the relaxation's first steps, and DFT finished it. No distortion of lower symmetry was looked for, except any that an order of spins or orbitals brings, so the crystal may be unstable against one.", "The hull is built from a list of measured and predicted phases of these elements, in the same method. Most of those were relaxed by a learned potential and then loosely by DFT, which in a few left the potential's cell as it was.", "In our tests the cohesive energies of 22 transition metals missed by 0.4 eV per atom on average, and a compound carries its elements' errors in proportion.", "The states at the Fermi level are averaged over about 0.1 eV.", "The formation energy is relative to ω-Ti (lower in r²SCAN than its usual form), fcc Rh and α-Ga.", "Our list of phases has no other structure of this formula, so none was compared."], "structure": {"cell": {"a": 6.426, "c": 3.727}, "sites": [["Ti", "4g", 0.1682, 0.6682, 0], ["Rh", "2b", 0, 0, 0.5], ["Ga", "4h", 0.3645, 0.8645, 0.5]], "relaxed_in": "r²SCAN", "before_relaxation": {"source": "a calculated one from the Alexandria database", "space_group": "P4/mbm", "cell": {"a": 6.489, "c": 3.726}, "sites": [["Ti", "4g", 0.1679, 0.6679, 0], ["Rh", "2b", 0, 0, 0.5], ["Ga", "4h", 0.3643, 0.8643, 0.5]]}}, "values": {"formation_energy_eV_per_atom": -0.619, "energy_above_hull_meV_per_atom": 78, "cohesive_energy_eV_per_atom": 4.72, "band_gap_eV": 0.0, "states_at_fermi_level_per_eV_per_atom": 0.69, "unenhanced_sommerfeld_coefficient_mJ_per_K2_per_mol_of_atoms": 1.63, "density_g_per_cm3": 7.3, "volume_Å3_per_atom": 15.39, "magnetic_order": "none", "dimensions_of_bonding": 3, "is_polar": false, "nearest_neighbours_Å": {"Ga–Ga": 2.46, "Rh–Ga": 2.5, "Ti–Ga": 2.58}, "neighbours": {"Ti": "6 Ga (2 at 2.58 and 4 at 2.71 Å), 4 Rh at 3.03 Å and 5 Ti (1 at 3.06 and 4 at 3.38 Å)", "Rh": "4 Ga at 2.50 Å and 8 Ti at 3.03 Å [distorted cuboctahedron]", "Ga": "1 Ga at 2.46 Å, 2 Rh at 2.50 Å and 6 Ti (2 at 2.58 and 4 at 2.71 Å)"}, "shortest_distances_of_other_pairs_Å": {"Rh–Rh": 3.73}, "lowest_mixture_of_other_formulas": [{"formula": "TiGa", "space_group": "P4/mmm", "share_of_atoms": 0.6, "formation_energy_eV_per_atom": -0.527, "structure_is_from": "the Materials Project"}, {"formula": "Rh2TiGa", "space_group": "I4/mmm", "share_of_atoms": 0.4, "formation_energy_eV_per_atom": -0.951, "structure_is_from": "OQMD"}], "energy_above_that_mixture_meV_per_atom": 78}, "notes_on_the_results": {"notes": ["No lower state came from starting with parallel or opposed spins."]}, "run_times": {"relaxation_and_ground_state": ["The learned potential PET-MAD, first guess at the structure, which DFT may not use (10 atoms): 11 s on 4 vCPUs (Intel Xeon).", "r²SCAN single point, 10 runs: from 9 s (10 atoms, 192 k-points, light settings) to 46 s (10 atoms, 192 k-points, spin-polarised, light settings) on 4 vCPUs (Intel Xeon), summing to 4.5 min.", "r²SCAN single point (20 atoms, 96 k-points, spin-polarised, light settings): 12 s on 16 vCPUs (AMD EPYC).", "r²SCAN relaxation (10 atoms, 224 k-points, 4 steps): 20 s on 4 vCPUs (Intel Xeon).", "r²SCAN single point with band energies (10 atoms, 300 k-points, bands at 154 k-points): 8 s on 16 vCPUs (Intel Xeon).", "Together these used 25 vCPU-minutes."]}}